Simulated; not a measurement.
{"formula": "Mg3Au13", "space_group": "P4mm", "property": "optical response and colour of a metal", "method": {"name": "r²SCAN", "program": "dft", "known_error": "In our tests on 21 metals, its reflectance near 633 nm missed the measured one by 4 percentage points in the median, but by 19 to 28 in copper, TiN and AuAl₂, and in an earlier test by 38 in VN."}, "notes": ["The spectrum is that of independent particles, without local fields or spin–orbit coupling. The free electrons' damping isn't calculated, but taken as 0.1 eV. The transitions between bands are smeared by 0.1 eV, and their lifetimes, which would smooth peaks and dips, are left out.", "A reflectance is a flat surface's at normal incidence, and the colour is that of its mirror reflection in daylight. They and ε are means over polarisations. The film is free-standing and has that mean ε, and the sunlight is AM1.5G. The sphere is far smaller than the wavelength, and a value for a range is a mean over photon energy.", "r²SCAN puts the filled d bands of Au too high, so any transitions from them begin too low, in a true metal by some tenths of an eV.", "The lowest plasmon is taken as the first energy at which ε₁ rises through zero with an ε₂ under 2, or under 5 if that zero is sharp."], "structure": {"cell": {"a": 4.093, "c": 16.555}, "sites": [["Mg", "1a", 0, 0, 0], ["Mg", "1a", 0, 0, 0.2537], ["Mg", "1b", 0.5, 0.5, 0.4996], ["Au", "1a", 0, 0, 0.5007], ["Au", "1a", 0, 0, 0.7481], ["Au", "1b", 0.5, 0.5, 0.0029], ["Au", "1b", 0.5, 0.5, 0.2487], ["Au", "1b", 0.5, 0.5, 0.7544], ["Au", "2c", 0.5, 0, 0.1261], ["Au", "2c", 0.5, 0, 0.3755], ["Au", "2c", 0.5, 0, 0.6229], ["Au", "2c", 0.5, 0, 0.8795]], "relaxed_in": "r²SCAN", "starting_structure": "a calculated one from the Materials Project"}, "values": {"unscreened_plasma_energy_of_free_electrons_eV": 6.27, "least_unscreened_plasma_energy_over_polarisations_eV": 5.27, "polarisation_of_plasmon_and_onset": "across c", "lowest_plasmon_eV": null, "interband_onset_eV": null, "reflectance_percent": {"450 nm": 50, "550 nm": 65, "633 nm": 83, "650 nm": 85}, "permittivity_at_633_nm": {"ε1": -14, "ε2": 5.3}, "interband_ε2": {"0.5 eV": 154, "0.75 eV": 77, "1 eV": 28, "1.25 eV": 17, "1.5 eV": 9.4, "2 eV": 4.9, "3 eV": 8.4, "5 eV": 4.5}, "plasmonic_quality_−ε1/ε2_at_633_nm": 2.6, "colour_CIELAB": {"L*": 86, "a*": 8, "b*": 15, "C*": 17}, "sunlight_absorbed_by_an_opaque_piece_percent": 21, "daylight_through_a_10_nm_film_percent": 46, "width_of_hyperbolic_range_eV": 0.0, "absorption_of_a_small_sphere_in_water_um2_per_um3": {"400 to 700 nm": 27, "700 to 1350 nm": 1.5}, "mean_interband_ε2_from_800_to_2500_nm": 50}, "ground_state": {"method": "r²SCAN", "program": "dft", "energy_above_hull_meV_per_atom": 6, "magnetic_order": "none"}, "notes_on_the_results": {"notes": ["The free electrons' plasma energy is 6.27 eV (6.7 across c and 5.3 along c). The plasmon is given for light polarised across c, where the crystal conducts best. That polarisation's ε₁ first rises through zero at 6.03 eV, but with an ε₂ of 3.9 that is too damped to count as a plasmon. With such a loss a zero counts only if its width is under a fifth of its energy, and this one's width is more than that energy. That polarisation has no plasmon up to 23 eV.", "Up to 8 eV, the mean ε₂ of the transitions between bands has a local peak of 8.8 at 2.8 eV. For light polarised across c, the ε₂ of the transitions between bands is already over 1 at 0.3 eV, the lowest energy that is looked at, so no onset is given.", "The absorption of a small sphere of it in water has no strong, clear peak between 0.5 and 5 eV, but rises to 88 μm² per μm³ by 5 eV. The sphere's plasmon needs ε₁ near −3.5 and a small ε₂.", "From 6.04 eV to 6.16 eV, ε₁ is negative for one polarisation and positive for another. But to count as hyperbolic it has to be larger in size than ε₂ in both, and no such range is 0.05 eV wide. Within that stretch it comes nearest at 6.10 eV, where ε is 0.06 + 3.9i across c and −0.06 + 3.7i along c."]}, "run_times": {"this_property": ["r²SCAN single point with independent-particle optics (16 atoms, 256 k-points, 128-point k-mesh for the optics, 227 bands, k·p interpolation between the k-points): 2.8 min on 4 vCPUs (AMD EPYC)."]}}